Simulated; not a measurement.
{"formula": "Ni4Pt3", "space_group": "Immm", "property": "orbital make-up of the electronic states", "method": {"name": "r²SCAN, with Löwdin's projections of the states", "program": "our DFT code", "known_error": "In our tests on 61 crystals, our DFT code and VASP agreed within 0.05 eV on a centre and 1 point on a share nine times in ten, but another choice of orbitals often changes a share by 10 to 60% of itself, and typically moves a centre by 0.1 eV, or by 0.3 for an early metal's d and 0.7 for a metal's p."}, "notes": ["Our DFT code projects the states on free atoms' orbitals, made orthogonal by Löwdin's method, and our own script averages over energy, so counts and shares are approximate.", "A shell's centre is the mean energy of the middle 80% of its filled states, over all its element's atoms, and its marks are the means around their 10% and 90% points. Its count includes its share of the bonds, so a formally empty shell has one too.", "Energies are from the Fermi level, and states are counted down to −12 eV. A shell may have gaps between its marks, so its centre is a mean and needn't be a level. Weight in a distant band can pull a mark far out, and the centre too.", "Densities of states are of both spins, and are converged to about 5%, except beside narrow peaks and in dips. Those at the Fermi level are averaged over about 0.1 eV, so beside a steep edge they take in its tail.", "The rest of the states lies in shells that aren't named, such as most elements' outer s, or in no orbital, as between the atoms. Most metals' empty p shells aren't projected on, so their neighbours' counts and shares take in part of that weight.", "These states are calculated without spin–orbit coupling, which would split Pt 5d.", "The remaining notes are on the crystal's structure and ground state.", "r²SCAN can give a metal moments that are too large, or that the real one lacks, and can choose the wrong order."], "structure": {"cell": {"a": 2.695, "b": 3.571, "c": 18.591}, "sites": [["Ni", "4i", 0, 0, 0.283], ["Ni", "4i", 0, 0, 0.4267], ["Pt", "2a", 0, 0, 0], ["Pt", "4i", 0, 0, 0.1464]], "relaxed_in": "r²SCAN", "starting_structure": "a calculated one from the Alexandria database"}, "values": {"filled_shells": {"Ni 3d": {"electrons_per_atom": 8.7, "centre_eV": -2.09, "lower_mark_eV": -4.4, "upper_mark_eV": -0.6}, "Pt 5d": {"electrons_per_atom": 9.0, "centre_eV": -3.8, "lower_mark_eV": -6.0, "upper_mark_eV": -1.0}}, "states_at_the_fermi_level_per_eV_per_atom": 1.02, "mean_states_per_eV_per_atom_in_ranges_from_the_fermi_level": {"−1.5 to 0 eV": 1.69, "−0.3 to 0 eV": 1.07, "0 to 0.3 eV": 1.0, "0 to 1.5 eV": 0.64}, "shares_at_the_fermi_level_percent": {"Ni 3d": 70, "Pt 5d": 22, "the rest": 8}, "states_at_the_fermi_level_per_eV_per_atom_of_its_element": {"Ni 3d": 1.25, "Pt 5d": 0.53}}, "ground_state": {"method": "r²SCAN", "program": "our DFT code", "energy_above_hull_meV_per_atom": 6, "magnetic_order": "ferromagnetic"}, "notes_on_the_results": {"notes": ["Within 1.5 eV of the Fermi level the density of states, per eV and atom and averaged over about 0.1 eV, is highest (2.36) at −1.20 eV. Within 1.5 eV of the Fermi level it is lowest (0.26) at the upper end of that range."]}, "run_times": {"this_property": ["Our DFT code, r²SCAN single point with density of states (7 atoms, 13×13×13 k-mesh, 24×24×24 k-mesh for the density of states, spin-polarised): 2.3 min on 16 vCPUs (AMD EPYC)."]}}